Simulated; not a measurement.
{"formula": "CaTa2N4", "space_group": "Cmcm", "property": "refractive index and optical absorption", "method": {"name": "r²SCAN by independent particles, moved to HSE06's gap, without excitons, local fields, phonons or spin–orbit coupling", "program": "dft", "known_error": "In our tests on 54 crystals with direct gaps over 1.2 eV, it missed the refractive index measured below the gap by 3% on average, while Abbe numbers were about a quarter too high, and absorption near the edge was often only half the measured."}, "notes": ["The onsets share the error of HSE06's gap. In our tests on 150 semiconductors to which it gave 1 to 4 eV, HSE06 missed the measured gap by 0.3 eV on average, and was up to about 1 eV too narrow in ionic ones.", "Coordinates of k are in the reciprocal axes of the conventional cell."], "caution": "Some of these results are doubtful; see the notes after them.", "structure": {"cell": {"a": 3.086, "b": 10.281, "c": 10.485}, "sites": [["Ca", "4c", 0, 0.1107, 0.25], ["Ta", "8f", 0, 0.366, 0.0762], ["N", "4a", 0, 0, 0], ["N", "4c", 0, 0.4381, 0.25], ["N", "8f", 0, 0.258, 0.6088]], "relaxed_in": "r²SCAN", "starting_structure": "a calculated one from the Open Quantum Materials Database"}, "values": {"refractive_index_at_long_wavelengths": 3.08, "electronic_permittivity": 9.46, "refractive_index_at_589_nm": 3.46, "refractive_index_at_589_nm_by_polarisation": {"along a": 3.9, "along b": 3.12, "along c": 3.31}, "birefringence_at_long_wavelengths": 0.388, "birefringence_at_589_nm": 0.783, "abbe_number": null, "onset_of_direct_absorption_at_1_per_μm_eV": 1.68, "onset_above_band_gap_eV": 0.52, "onset_of_direct_absorption_at_10_per_μm_eV": 2.31, "direct_absorption_at_589_nm_per_μm": 5.3, "efficiency_of_an_ideal_solar_cell_0.5_μm_thick_by_direct_absorption_percent": 18.0}, "ground_state": {"method": "r²SCAN", "program": "dft", "energy_above_hull_meV_per_atom": 0, "magnetic_order": "none"}, "notes_on_the_results": {"notes": ["Every transition is moved up by 0.55 eV, which makes the least direct gap 1.65 eV, as in HSE06. The band gap in HSE06 is 1.16 eV, and without phonons nothing is absorbed between the two.", "The transition across r²SCAN's least direct gap, at a point near k = (0, 0.78, 0.22), is weak: its Kane energy 2|p|²/m is 0.16 eV, as a mean over polarisations (0.00 along a, 0.49 along b and 0.00 along c). The first transition at that point whose mean Kane energy is 1 eV or more lies 0.68 eV higher.", "Some polarisation reaches 1 per μm at 1.65 eV, and at 2.19 eV all of them do, a spread of 0.54 eV. By axis, it is first reached at 1.72 eV along a, 1.65 eV along b and 2.19 eV along c.", "Up to 9 eV, the mean ε₂, smoothed, has a peak of 11 at 4.3 eV.", "Light of 589 nm lies above the direct gap, so the index there is the real part of a complex one, which we haven't tested and which can change fast with the wavelength. The mean index rises by 0.0698 from 656 to 486 nm, for an Abbe number of 35.3, which doesn't count, since the crystal absorbs at or near those wavelengths.", "Sunlight (AM1.5G) offers 41.8 mA/cm² above the band gap of 1.16 eV, of which a film 500 nm thick on a mirror, with no reflection at its front, absorbs 22.9 by direct transitions. With only the radiative loss of a perfect absorber with that gap, a film's efficiency would be 18.0%. With so indirect a gap a real film also absorbs with a phonon's help, as silicon does, and could be far more efficient.", "The remaining notes are on the crystal's structure and ground state.", "At its size, the gap in r²SCAN is typically 20 to 40% too narrow, by our tests, and can be under half the real one."]}, "run_times": {"this_property": ["HSE06 single point with band energies (14 atoms, 96 k-points, bands at 3 k-points): 40 s on 16 vCPUs (AMD EPYC).", "r²SCAN single point with independent-particle optics, 2 runs (14 atoms, 192 k-points): 24 s (1 k-point for the optics, 48 empty bands) and 6.9 min (69 empty bands) on 4 vCPUs (AMD EPYC).", "Together these used 40 vCPU-minutes."]}}